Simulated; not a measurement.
{"material": "amorphous SiO₂/largely crystalline HfO₂ with an oxide layer of 50% Al and 50% Tm", "family": "dipole layers between amorphous silica and largely crystalline hafnia", "design": {"dopant": "Tm", "codopant": "Al", "share": 50}, "added_cations_1e14_per_cm2": {"Al": 3.63, "Tm": 3.63}, "method": "Learned potentials made this structure. NEP89 quenched the two films, and PET-MAD relaxed them, and then, with every mass set to 25 u, melted the middle of the stack at 5000 K, held it at 3200 K for 4.5 ps, cooled it to 1400 K in 9 ps and then to 100 K, and relaxed it. r²SCAN in our DFT code at 500 eV (PAW, Γ point, dipole correction) then relaxed it for up to 12 steps, towards 0.12 eV/Å. Atoms tagged 0 stayed where the potentials put them, and those tagged 2 moved as one body. The undoped stacks' and crystalline oxides' values were calculated beforehand in our DFT code, with the same PAW files. A threshold shift is the vacuum step of a blank, which is the same stack with a layer of HfO₂, less this stack's. The learned potential is poor for open 4f shells, so it melted Lu in place of Tm, and only the DFT relaxation tells the two apart. There Tm is trivalent, with its 4f electrons held in the core, so their levels are left out of the gap.", "check_against_measurements": "This method missed its check: for six elements, differences between mean shifts were 0.32 V off, where 0.25 was allowed and predicting no change gives 0.44. That supports a large change's direction, and not its size. The other quantities are unchecked. Measured with Al alone, in other stacks: +40 mV for each 10¹⁴/cm² (Suarez-Segovia et al., IEEE Electron Device Letters), and +0.12 V for 0.56 nm of its oxide (Zheng et al., IEEE Transactions on Electron Devices, 2022). No measured shift was compared for Tm.", "limits": "There is no silicon channel, gate metal or fixed charge, and the layer was put at the interface by hand. The potentials have no explicit long-range electrostatics. PET-MAD's energies favour large dipoles more than r²SCAN's do, so it probably exaggerates differences between layers. The slab's free faces can set its gap. The melt's height is fixed by an assumed volume for each oxide, which the added thickness mostly repeats.", "note": "This is one small glass. Its step scatters from glass to glass by 0.6 to 1.2 V, depending on the layer, so only the mean of many is a prediction. A state's shares are as our DFT code divides it among the atoms, and another division would give other shares.", "caution": "Some of these results are doubtful; see the notes after them.", "zero_of_the_shifts": "The blank only adds HfO₂ to HfO₂, which should shift nothing, yet its vacuum step lies 0.26 ± 0.05 V from that of the stack with no layer, for an unknown cause. So the zero of these shifts is unsure by about that much, and those from the blank were mostly more negative than the measured ones. This layer's mean shift is negative from the blank and positive from the stack with no layer, so the calculation doesn't show which way it moves a threshold.", "threshold_shift_of_all_cells_V": {"mean": -0.088, "standard_error": 0.086, "cells": 127, "mean_from_the_stack_with_no_layer": 0.173}, "r2SCAN": {"vacuum_step_hafnia_less_silica_eV": -2.091, "slab_gap_eV": 3.774, "highest_filled_state_shares": {"O": 0.95, "Si": 0.04, "Hf": 0.0, "Tm": 0.0, "Al": 0.01}, "lowest_empty_state_shares": {"O": 0.39, "Si": 0.0, "Hf": 0.61, "Tm": 0.0, "Al": 0.0}, "threshold_shift_V": 1.14, "largest_force_left_eV_per_angstrom": 0.054, "dopants": {"Al": {"effective_coordination_number": 4.04, "oxygen_bond_angstrom": 1.79, "share_of_its_oxygens_on_Si": 0.5, "share_of_its_oxygens_on_Hf": 0.44}, "Tm": {"effective_coordination_number": 5.43, "oxygen_bond_angstrom": 2.255, "share_of_its_oxygens_on_Si": 0.33, "share_of_its_oxygens_on_Hf": 0.71}}, "Si_O_Si_bridges": 40, "oxygens_on_one_Si": 15, "O_O_bonds": 0}, "structure_from_the_learned_potentials": {"cell_angstrom": [10.5, 10.5, 29.0], "elements": "O O O O Si O O Si O O O Si O O Si O O Si O O O O O O O O O O Si O Si O Si O O Si O Si O O O O Si O Si O O Si O O Si Si Si O O Si O O O O O Si Si O Si Si O Si Si Si O O O O O O O O O O Hf Hf Hf Hf Hf O Hf O O Hf Hf O O O O O O O O Hf O O O Hf Hf O Hf O O Hf Hf O Hf O O Hf O O O O O O Hf O O Hf Hf Hf O O Hf Hf Hf O Hf O O O O O O O O O O O Tm Al O Tm Al Al O O O O O O Tm O Al O O Tm", "tags": "01000010101100001000110010110110011101110110101010101000111111100011011021212121222121112212122222112212122111122221211112211211211122221111122111111111111111111111", "positions_angstrom": [[1.927, 1.31, 7.837], [8.202, 9.175, 12.692], [3.949, 4.829, 6.066], [0.362, 1.265, 5.716], [1.901, 1.433, 6.204], [4.692, 8.739, 5.582], [5.922, 5.188, 15.894], [2.369, 4.428, 6.196], [9.147, 2.389, 13.862], [0.579, 6.617, 7.639], [3.943, 3.185, 16.19], [5.51, 8.405, 14.375], [9.398, 4.539, 7.417], [5.057, 4.369, 8.266], [8.849, 8.543, 6.261], [2.846, 0.21, 5.689], [1.012, 1.902, 12.54], [0.757, 1.27, 8.953], [10.086, 7.746, 5.54], [2.122, 8.178, 6.06], [9.73, 3.425, 11.596], [8.502, 5.988, 12.066], [7.41, 8.107, 5.628], [7.438, 3.297, 8.642], [5.238, 2.674, 10.29], [5.612, 6.641, 6.875], [4.758, 8.104, 9.993], [1.248, 9.881, 12.399], [5.364, 5.053, 6.835], [1.146, 6.651, 13.484], [2.337, 5.811, 12.63], [6.166, 9.104, 7.7], [8.04, 3.655, 7.165], [1.64, 4.674, 11.675], [0.045, 5.109, 9.732], [8.656, 8.38, 9.46], [9.86, 1.13, 8.149], [9.921, 2.085, 12.457], [3.565, 0.95, 12.099], [0.894, 2.642, 9.837], [2.357, 2.89, 5.642], [7.846, 9.7, 10.027], [7.292, 6.107, 11.042], [6.804, 4.389, 6.354], [0.527, 3.95, 10.743], [1.598, 4.3, 7.651], [4.922, 8.687, 12.839], [5.981, 8.136, 6.392], [6.599, 0.736, 11.873], [1.528, 5.65, 5.441], [2.159, 0.763, 12.841], [9.491, 1.085, 6.561], [6.05, 3.714, 9.421], [8.904, 10.156, 6.11], [3.611, 9.394, 7.888], [0.962, 7.053, 6.122], [3.256, 6.857, 11.774], [10.009, 8.587, 10.496], [7.82, 7.071, 9.829], [1.024, 0.054, 9.941], [6.686, 4.781, 10.435], [7.789, 10.24, 11.579], [4.694, 7.628, 11.561], [8.875, 8.168, 7.835], [4.966, 9.235, 8.778], [0.256, 5.11, 8.155], [5.999, 6.726, 11.807], [0.852, 6.276, 15.099], [3.306, 9.262, 6.288], [0.217, 9.898, 11.148], [5.069, 0.074, 9.625], [8.444, 2.309, 6.341], [2.576, 6.427, 23.497], [2.66, 10.304, 19.777], [2.572, 1.178, 23.5], [4.043, 5.303, 17.664], [6.074, 8.867, 23.556], [2.386, 2.277, 19.55], [4.321, 1.217, 21.546], [0.618, 4.74, 18.018], [9.575, 5.056, 22.026], [4.324, 2.47, 23.13], [0.826, 7.719, 23.127], [9.214, 3.941, 18.114], [7.823, 7.72, 23.127], [6.951, 8.342, 19.47], [0.772, 6.22, 19.381], [9.586, 10.477, 19.95], [7.824, 1.22, 21.545], [0.825, 2.469, 23.128], [0.836, 0.97, 19.209], [2.575, 8.867, 23.559], [9.769, 7.467, 18.658], [0.826, 3.941, 21.739], [0.82, 1.218, 21.544], [2.575, 3.618, 23.557], [9.573, 6.424, 23.498], [7.822, 6.469, 21.543], [6.043, 5.612, 19.817], [2.855, 9.165, 18.05], [6.073, 6.426, 23.498], [9.575, 3.615, 23.551], [4.44, 7.455, 15.13], [2.577, 10.306, 22.031], [9.618, 8.777, 17.073], [6.074, 1.177, 23.5], [6.074, 5.056, 22.027], [2.641, 9.792, 16.21], [1.399, 1.655, 17.241], [7.817, 6.6, 19.366], [4.213, 1.316, 19.497], [7.824, 9.192, 21.74], [6.074, 10.306, 22.03], [9.575, 8.864, 23.551], [6.075, 3.618, 23.554], [8.031, 1.173, 19.422], [4.322, 6.467, 21.541], [2.107, 6.355, 16.087], [6.269, 1.954, 16.024], [0.748, 9.694, 17.982], [2.283, 7.482, 18.997], [4.324, 3.94, 21.74], [4.324, 7.718, 23.128], [10.045, 10.385, 15.716], [6.898, 7.522, 14.531], [7.825, 2.47, 23.128], [6.268, 9.295, 17.948], [5.816, 3.557, 17.135], [4.324, 9.19, 21.741], [9.404, 5.224, 19.909], [3.924, 5.618, 15.524], [4.172, 6.352, 19.314], [9.576, 10.305, 22.028], [0.828, 9.192, 21.741], [2.575, 5.055, 22.027], [7.824, 3.942, 21.739], [4.627, 8.065, 18.209], [7.401, 2.861, 18.483], [6.14, 0.31, 19.757], [7.839, 5.434, 17.637], [9.016, 3.068, 16.296], [9.575, 1.173, 23.5], [0.823, 6.466, 21.543], [8.031, 0.008, 17.614], [3.26, 5.092, 13.738], [9.443, 0.616, 11.644], [4.269, 0.906, 15.673], [9.342, 4.025, 14.834], [8.409, 5.489, 14.853], [8.79, 7.319, 13.546], [5.04, 1.107, 10.995], [1.259, 0.397, 15.964], [2.568, 5.148, 19.906], [4.709, 3.001, 18.717], [7.624, 7.953, 16.95], [10.228, 7.451, 15.565], [5.685, 9.796, 15.245], [0.404, 4.722, 15.011], [2.54, 3.615, 17.898], [4.499, 0.168, 17.786], [7.305, 6.316, 15.968], [9.809, 2.34, 19.174], [2.285, 0.898, 14.466], [8.233, 1.193, 15.655]]}, "structure_after_r2SCAN": {"cell_angstrom": [10.5, 10.5, 29.0], "elements": "O O O O Si O O Si O O O Si O O Si O O Si O O O O O O O O O O Si O Si O Si O O Si O Si O O O O Si O Si O O Si O O Si Si Si O O Si O O O O O Si Si O Si Si O Si Si Si O O O O O O O O O O Hf Hf Hf Hf Hf O Hf O O Hf Hf O O O O O O O O Hf O O O Hf Hf O Hf O O Hf Hf O Hf O O Hf O O O O O O Hf O O Hf Hf Hf O O Hf Hf Hf O Hf O O O O O O O O O O O Tm Al O Tm Al Al O O O O O O Tm O Al O O Tm", "tags": "01000010101100001000110010110110011101110110101010101000111111100011011021212121222121112212122222112212122111122221211112211211211122221111122111111111111111111111", "positions_angstrom": [[1.927, 1.31, 7.837], [8.233, 9.204, 13.04], [3.949, 4.829, 6.066], [0.362, 1.265, 5.716], [1.901, 1.433, 6.204], [4.692, 8.739, 5.582], [5.962, 4.331, 15.494], [2.369, 4.428, 6.196], [9.152, 1.837, 13.588], [0.579, 6.617, 7.639], [3.976, 2.365, 15.832], [5.508, 7.69, 14.296], [9.398, 4.539, 7.417], [5.057, 4.369, 8.266], [8.849, 8.543, 6.261], [2.846, 0.21, 5.689], [1.085, 1.566, 12.359], [0.757, 1.27, 8.953], [10.086, 7.746, 5.54], [2.122, 8.178, 6.06], [9.781, 3.225, 11.582], [8.684, 5.902, 11.877], [7.41, 8.107, 5.628], [7.438, 3.297, 8.642], [5.237, 2.57, 10.259], [5.612, 6.641, 6.875], [4.684, 8.081, 9.965], [1.327, 9.544, 12.164], [5.364, 5.053, 6.835], [1.422, 6.216, 13.425], [2.556, 5.424, 12.498], [6.166, 9.104, 7.7], [8.04, 3.655, 7.165], [1.736, 4.475, 11.482], [-0.009, 5.045, 9.724], [8.66, 8.133, 9.434], [9.86, 1.13, 8.149], [10.003, 1.767, 12.233], [3.658, 0.671, 12.061], [0.909, 2.587, 9.82], [2.357, 2.89, 5.642], [7.753, 9.239, 10.258], [7.422, 5.948, 10.905], [6.804, 4.389, 6.354], [0.5, 3.873, 10.696], [1.598, 4.3, 7.651], [4.902, 8.349, 12.893], [5.981, 8.136, 6.392], [6.656, 0.568, 11.901], [1.528, 5.65, 5.441], [2.205, 0.407, 12.676], [9.491, 1.085, 6.561], [6.028, 3.653, 9.416], [8.904, 10.156, 6.11], [3.611, 9.394, 7.888], [0.962, 7.053, 6.122], [3.514, 6.46, 11.683], [10.059, 8.353, 10.353], [7.961, 6.701, 9.565], [1.037, -0.052, 9.802], [6.622, 4.63, 10.557], [7.814, 10.008, 11.694], [4.787, 7.461, 11.467], [8.875, 8.168, 7.835], [4.966, 9.235, 8.778], [0.256, 5.11, 8.155], [6.274, 6.857, 11.586], [0.968, 5.634, 14.918], [3.306, 9.262, 6.288], [0.279, 9.662, 10.945], [5.179, 0.04, 9.619], [8.444, 2.309, 6.341], [2.608, 5.344, 23.086], [2.691, 9.286, 19.392], [2.604, 0.095, 23.089], [4.2, 4.328, 17.375], [6.106, 7.784, 23.144], [2.434, 1.308, 19.273], [4.353, 0.134, 21.134], [0.655, 3.771, 17.656], [9.607, 3.973, 21.614], [4.356, 1.388, 22.718], [0.857, 6.636, 22.716], [9.257, 2.946, 17.817], [7.855, 6.637, 22.716], [6.698, 7.246, 19.15], [0.812, 5.267, 18.991], [9.602, 9.414, 19.521], [7.855, 0.137, 21.134], [0.856, 1.386, 22.717], [0.899, -0.008, 18.884], [2.607, 7.785, 23.148], [9.771, 6.534, 18.392], [0.858, 2.858, 21.328], [0.852, 0.136, 21.132], [2.607, 2.536, 23.146], [9.605, 5.341, 23.086], [7.854, 5.387, 21.132], [6.072, 4.528, 19.438], [2.852, 8.171, 17.574], [6.104, 5.344, 23.086], [9.606, 2.532, 23.14], [4.456, 6.63, 14.874], [2.609, 9.223, 21.619], [9.583, 7.991, 16.942], [6.106, 0.095, 23.089], [6.106, 3.973, 21.615], [2.608, 8.906, 15.761], [1.488, 0.722, 16.977], [7.79, 5.639, 18.955], [4.212, 0.317, 19.123], [7.856, 8.11, 21.328], [6.106, 9.224, 21.619], [9.607, 7.781, 23.14], [6.107, 2.535, 23.143], [8.057, 0.168, 19.025], [4.354, 5.385, 21.129], [2.191, 5.603, 15.969], [6.319, 1.142, 15.698], [0.804, 8.746, 17.654], [2.326, 6.546, 18.717], [4.356, 2.858, 21.329], [4.356, 6.635, 22.716], [10.038, 9.58, 15.455], [6.912, 6.836, 14.308], [7.857, 1.388, 22.717], [6.193, 8.37, 17.587], [5.926, 2.737, 16.867], [4.356, 8.108, 21.33], [9.431, 4.23, 19.518], [3.984, 4.768, 15.28], [4.232, 5.449, 18.972], [9.608, 9.223, 21.617], [0.86, 8.109, 21.33], [2.607, 3.973, 21.616], [7.856, 2.86, 21.327], [4.591, 7.081, 17.714], [7.445, 1.883, 18.169], [6.158, -0.71, 19.331], [7.777, 4.385, 17.285], [9.074, 2.256, 15.952], [9.607, 0.091, 23.089], [0.855, 5.384, 21.132], [8.028, -0.982, 17.258], [3.396, 4.434, 13.443], [9.486, 0.316, 11.438], [4.278, 0.172, 15.392], [9.414, 3.386, 14.612], [8.507, 4.861, 14.553], [8.866, 6.982, 13.551], [5.114, 1.015, 11.006], [1.261, -0.446, 15.638], [2.626, 4.164, 19.494], [4.751, 1.961, 18.302], [7.631, 6.922, 16.776], [10.302, 6.751, 15.404], [5.762, 8.915, 15.358], [0.485, 4.106, 14.677], [2.61, 2.678, 17.616], [4.415, -0.795, 17.427], [7.313, 5.46, 15.665], [9.835, 1.318, 18.831], [2.245, 0.34, 14.292], [8.239, 0.332, 15.096]]}, "notes_on_the_results": {"known_limit": "Where our DFT code holds a lanthanide's 4f shell in the core, it uses pslibrary's PAW files with an added f projector. That projector was set by agreement with VASP, so a repeat in VASP isn't wholly independent. "}, "run_times": ["melt and quench of 2 cells with the learned potential PET-MAD, 64 runs (164 atoms): 3,037 to 5,929 s each on 4 vCPUs (AMD EPYC, Intel Xeon).", "r²SCAN relaxation in our DFT code, 127 runs (164 atoms): 94 to 840 s each on 16 vCPUs (AMD EPYC, Intel Xeon).", "HSE06 single point in our DFT code, 4 runs (164 atoms): 530 to 1,198 s each on 16 vCPUs (AMD EPYC, Intel Xeon)."]}